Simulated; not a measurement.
{"formula": "BiCdS2Br", "space_group": "C2/m", "property": "point defect", "of": {"defect": "F on S's site", "site": ["S", "4i", 0.3563, 0, 0.9464]}, "method": {"name": "r²SCAN supercell at one k-point, searched from several starting structures in PBEsol, corrected for its size, and set against HSE06's band edges", "program": "VASP 6.6.1, with our DFT code for the band edges and the permittivity, and pydefect 0.10.1 for the correction"}, "notes": ["The remaining notes are on the crystal's structure and ground state.", "Without spin–orbit coupling, the gap in r²SCAN of a compound of Pb, Bi or Po can be far wider than the real one, as it is in PbTe and Bi₂Te₃.", "With spin–orbit coupling a gap in r²SCAN is usually too narrow, so it needn't be nearer the real one than the gap without."], "caution": "Some of these results are doubtful; see the notes after them.", "values": {"host_band_gap_eV": 2.58, "stable_charges": [1, 0, -1], "transition_levels": [{"charges": "+1/0", "above_valence_band_eV": 2.2, "below_conduction_band_eV": 0.38, "kind": "electron localised at the defect"}, {"charges": "0/-1", "above_valence_band_eV": 2.21, "below_conduction_band_eV": 0.37}], "formation_energy_with_fermi_level_at_valence_band_top_eV": {"+1": -1.0, "0": 1.2, "-1": 3.41}, "formation_energy_with_fermi_level_in_mid_gap_eV": 0.29, "growth_for_these_energies": {"favours_the_defect": "most", "chemical_potentials_from_elements_at_0_K_eV": {"F": -3.48, "S": -0.78}, "in_equilibrium_with": ["elemental Bi", "solid CdS from the Materials Project", "solid BiF₃ from the Materials Project", "solid CdBr₂ from the Materials Project"]}, "unpaired_electrons": {"+1": 0, "0": 1, "-1": 0}, "capture_of_a_carrier": {"charge_before": 0, "captures": "hole", "zero_phonon_line_eV": 2.2, "relaxation_energy_eV": 1.03, "mean_phonon_energy_meV": 17, "huang_rhys_factor": 59.8, "classical_barrier_to_nonradiative_capture_eV": 0.33, "emission_peak_if_radiative_eV": 1.17, "emission_width_at_300_K_eV": 0.55}}, "structure": {"cell": {"a": 13.073, "b": 4.03, "c": 9.656, "beta": 91.58}, "sites": [["Bi", "4i", 0.283, 0, 0.1941], ["Cd", "2a", 0, 0, 0], ["Cd", "2c", 0, 0, 0.5], ["S", "4i", 0.0812, 0, 0.7564], ["S", "4i", 0.3563, 0, 0.9464], ["Br", "4i", 0.3625, 0, 0.57]], "relaxed_in": "r²SCAN", "starting_structure": "a measured one from the Crystallography Open Database"}, "ground_state": {"method": "r²SCAN", "program": "our DFT code", "energy_above_hull_meV_per_atom": 0, "magnetic_order": "none"}, "notes_on_the_results": {"notes": ["Charges from +1 to −1 were calculated, in a supercell of 50 atoms whose images lie 9.7 Å apart. There, at one mean-value k-point, away from Γ, VASP relaxed 13 defect structures with PBEsol, and then, with r²SCAN, the best at each charge that the defect held. A relaxation stops, often at its first step in the second functional, once it is predicted to gain under 4 meV more in the first or 8 meV in the second, and that gain is counted. One that runs out of steps may have up to 50 meV left. The size correction (after Kumagai and Oba) uses a static permittivity of 15 to 53 by axis. Of two sites it is on the one that is lowest at a charge of +1, by 0.02 eV in PBEsol. Its other charges were started only there, and on another site its levels may differ.", "Aligned by the mean electrostatic potential, HSE06's valence-band top lies 0.36 eV below r²SCAN's, and its conduction-band bottom 0.09 eV above r²SCAN's, whose gap is 2.13 eV with the supercell's settings. These values leave out spin–orbit coupling, which narrows the ground state's gap by 0.43 eV. Unless it is said below, a deep level stays put while those edges move, so its depth changes by that edge's shift.", "At the level (+1/0) the electron is localised on a single Bi (one with 1 F and 4 S neighbours). Its energy is taken from the orbital that it fills, in the distorted cell with that orbital empty, since r²SCAN would spread it out, and moves with the conduction-band bottom from r²SCAN to HSE06.", "At a charge of +1, it has 3 Bi at 2.20 to 2.96 Å, where S had 3 Bi at 2.60 to 3.01 Å and 2 Cd at 2.79 Å (of which 2 Cd are now 3.28 to 3.31 Å away), and lies 0.6 Å off the site. At a charge of −1, it has 2 Cd at 2.36 Å and 1 Bi at 2.36 Å, where S had 3 Bi at 2.60 to 3.01 Å and 2 Cd at 2.79 Å (of which 2 Bi are now 3.57 Å away), and lies 1.0 Å off the site, and one Bi atom has moved 0.7 Å towards the defect's site. At a charge of 0 the defect has the localised electron. 66% of its orbital is on one Bi. The Bi's bond to F, of 2.20 Å, lengthens by 0.58 Å, and its 4 bonds to S, of 2.73 to 2.90 Å, lengthen by 0.02 Å.", "At a charge of 0 the defect can capture a hole from the valence-band top, which frees 2.20 eV. The atoms then move, by 6.1 amu^½ Å in mass-weighted distance, and give 1.03 eV to phonons, so the emission peaks at 1.17 eV. Of that relaxation, 0.18 eV is the correction for the cell's size, mostly for the ions' polarisation beyond it. The motion and its forces are only those within the cell. By the forces that set off that motion, the phonons' mean energy is 17 meV, and so the Huang–Rhys factor is 60. That makes the band 0.31 eV wide at half its height in the cold, and 0.55 eV at 300 K. The two states' parabolas cross 0.33 eV up, which is the classical barrier to capture without light. Any error in HSE06's gap passes into these energies. Stiff modes rule the phonons' mean energy, so the Huang–Rhys factor is a lower bound. In our tests in GaN, this method's emission peaks were 0.15 to 0.9 eV too low.", "Br₂ and F₂ are taken as no richer than at 1000 K and 1 bar, and all else is at 0 K. With the Fermi level less than 1.00 eV above the valence-band top its energy is below zero, so it would form until it had pushed the Fermi level back.", "The charge 0 is stable by only 0.01 eV, which is within this method's error, so it may not be stable at all. Only the nearest neighbours are listed, so longer bonds may be left out. In such a compound of Bi, HSE06's gap may be too wide as well as too narrow, and the levels' depths err with it. The edges' error also passes into the formation energies of charged states, and of those with a shallow or localised carrier."], "on_the_method": {"known_error": "Twenty donors' levels were 0.15 eV from measured ones on average, but the seven deeper than 0.1 eV were 0.4 off and the worst 1.4; formation energies were 0.5 eV off for Schottky and Frenkel pairs, nearly all in halides, and a like calculation of neutral oxygen vacancies was 0.8 eV off."}}, "run_times": {"this_property": ["Our DFT code, r²SCAN single point, 2 runs (10 atoms): 8 s (40 k-points) and 15 s (162 k-points) on 4 vCPUs (AMD EPYC).", "Our DFT code, HSE06 single point with band energies (10 atoms, 48 k-points, bands at 1 k-point): 42 s on 16 vCPUs (AMD EPYC).", "Our DFT code, r²SCAN single point with band energies (10 atoms, 96 k-points, bands at 4 k-points): 19 s on 4 vCPUs (Intel Xeon).", "Our DFT code, r²SCAN DFPT Γ-point phonons, permittivity and Born charges with their ground state (10 atoms, 60 k-points, further k-points of its own for the field's response): 53 s on 16 vCPUs (AMD EPYC).", "pydefect, finite-size charge corrections, 19 runs: 2 to 4 s each on 4 vCPUs, summing to 47 s.", "Its runs, timed or not, include those on the perfect crystal, and any on an element, but not those behind its hull of competing phases."]}}